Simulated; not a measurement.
{"formula": "Cs2W3O9(TeO3)", "space_group": "P6_3", "property": "relaxed structure and ground state", "method": {"name": "LDA", "program": "dft", "in_general": "The crystal is relaxed with density functional theory in a plane-wave PAW code, using LDA, the local density approximation, with spin. DFT starts from a learned potential's guess (PET-MAD or PET-OMat) where that lies near the starting structure, and from the starting structure too where the guess goes far. A few collinear magnetic orders are tried wherever a moment survives, and the relaxation keeps the starting symmetry unless such an order lowers it. All this is at 0 K, for perfectly ordered crystals, without zero-point energy, spin–orbit coupling, a Hubbard U or long-range dispersion forces.", "caveats": ["Its PAW files were made for PBE, and in tests two programs' LDA formation energies typically differed by 0.01 eV per atom, and by 0.02 in oxides."]}, "values": {"volume_Å3_per_atom": 15.22, "density_g_per_cm3": 6.89, "formation_energy_eV_per_atom": -2.322, "band_gap_eV": 2.74, "least_direct_gap_eV": 2.74, "magnetic_order": "none"}, "structure": {"cell": {"a": 7.282, "c": 11.936}, "sites": [["Cs", "2b", "1/3", "2/3", 0], ["Cs", "2b", "1/3", "2/3", 0.3588], ["W", "6c", 0.1497, 0.3377, 0.6609], ["Te", "2a", 0, 0, 0.4152], ["O", "6c", 0.091, 0.5492, 0.6245], ["O", "6c", 0.1215, 0.2478, 0.1715], ["O", "6c", 0.1249, 0.8638, 0.4941], ["O", "6c", 0.1946, 0.3823, 0.8054]], "relaxed_in": "LDA", "starting_structure": "a measured one from the Crystallography Open Database", "before_relaxation": {"space_group": "P6_3", "cell": {"a": 7.328, "c": 12.408}, "sites": [["Cs", "2b", "1/3", "2/3", 0], ["Cs", "2b", "1/3", "2/3", 0.3569], ["W", "6c", 0.1459, 0.3387, 0.6635], ["Te", "2a", 0, 0, 0.4269], ["O", "6c", 0.0883, 0.5483, 0.6253], ["O", "6c", 0.1226, 0.2493, 0.1731], ["O", "6c", 0.1284, 0.8664, 0.4988], ["O", "6c", 0.1942, 0.39, 0.8012]]}}, "measured": ["Measured at an unlisted temperature: a = 7.328 Å and c = 12.408 Å (Zhao et al., Crystal Growth & Design, 2015; COD 4513481). The relaxed volume is 5.0% smaller. In the measured cell, the relaxed fractional coordinates put every atom within 0.13 Å of its measured place."], "notes_on_the_results": {"notes": ["Relaxed Cs₂W₃O₉(TeO₃): space group P6_3, 36 atoms in the primitive cell, 15.22 Å³ per atom, 6.89 g/cm³", "Neighbours: Cs1 has 9 O (3 at 2.93, 3 at 3.06 and 3 at 3.34 Å) [6 more O at 3.63 to 3.71 Å]. Cs2 has 15 O (3 at 3.02 and 12 at 3.46 to 3.73 Å) [3 more O at 3.87 Å]. W has 6 O at 1.76 to 2.06 Å [WO₆ octahedron, uneven bonds, angles 81 to 100°]. Te has 3 O at 1.90 Å [TeO₃ trigonal pyramid]. O1 has 2 W at 1.84 and 1.99 Å (140° apart) and 2 Cs at 3.06 and 3.52 Å. O2 has 2 W at 1.84 and 2.00 Å (149° apart) and 2 Cs at 3.34 and 3.46 Å. O3 has 1 Te at 1.90 Å, 1 W at 2.06 Å (Te–O–W 133°) and 1 Cs at 3.02 Å. O4 has 1 W at 1.76 Å and 3 Cs (1 at 2.93, 1 at 3.68 and 1 at 3.73 Å). The shortest W–W distance is 3.60 Å and Cs–W 3.99 Å.", "Formation energy: −2.322 eV per atom, from bcc Cs (space group Im-3m), bcc W (space group Im-3m), trigonal Te (space group P3_121) and O₂ molecules.", "Magnetism: no moments survive from a start with parallel spins.", "Band gap (LDA): 2.74 eV, direct, at K. The conduction bands are as low at H, to within 0.01 eV."]}, "run_times": {"this_calculation": ["The learned potential PET-MAD, first guess at the structure, which DFT may not use (36 atoms): 14 s on 4 vCPUs (Intel Xeon).", "LDA single point (36 atoms, 32 k-points, spin-polarised): 63 s on 4 vCPUs (Intel Xeon).", "LDA relaxation, 3 runs (36 atoms): from 15 s (100 k-points, 2 steps) to 35 s (32 k-points, 7 steps) on 16 vCPUs, summing to 74 s.", "LDA single point with band energies, 2 runs (36 atoms, 32 k-points): 16 s (bands at 17 k-points) and 22 s (bands at 25 k-points) on 16 vCPUs.", "Together these used 35 vCPU-minutes."]}}